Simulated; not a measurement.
{"formula": "LiAl", "space_group": "Fd-3m", "property": "cell", "units": {"volume": "Å³ per atom", "a": "Å"}, "notes": ["A calculated cell leaves out zero-point and thermal expansion, unless its method names them.", "The starting structure is a calculated one from the Materials Project, with 4 atoms in the primitive cell.", "A method without structure_from relaxed the crystal itself. Its time sums all of its runs on this crystal, with any search of magnetic orders. A method with structure_from starts from that ground state, whose runs its time leaves out, and so does one with relaxed_again_from, which then relaxes the crystal by its own method. Runs on elements and free atoms, which many crystals share, are mostly left out too. Machines differ, so like runs' times can differ severalfold. K-points are counted before symmetry."], "calculated": {"learned potentials": [{"method": "MACE-MPA-0 (a learned potential that was trained on PBE), at its own relaxed structure and not DFT's", "program": "UPET 0.3.1; MACE 0.3.16; ASE 3.30", "calculation": "a look by learned potentials", "values": {"volume": 15.95}, "vCPU_hours": 0.57, "longest_run": "The learned potentials MACE-MPA-0, PET-MAD, PET-OMat and PET-OMATPES, relaxation in each (16 atoms): 45 s on 4 vCPUs (AMD EPYC)", "time_is_shared_with": ["PET-MAD", "PET-OMATPES", "PET-OMat"]}, {"method": "PET-MAD (a learned potential that was trained on r²SCAN), at its own relaxed structure and not DFT's", "program": "UPET 0.3.1; MACE 0.3.16; ASE 3.30", "calculation": "a look by learned potentials", "values": {"volume": 15.89}, "vCPU_hours": 0.57, "longest_run": "The learned potentials MACE-MPA-0, PET-MAD, PET-OMat and PET-OMATPES, relaxation in each (16 atoms): 45 s on 4 vCPUs (AMD EPYC)", "time_is_shared_with": ["PET-OMATPES", "PET-OMat", "MACE-MPA-0"]}, {"method": "PET-OMat (a learned potential that was trained on PBE), at its own relaxed structure and not DFT's", "program": "UPET 0.3.1; MACE 0.3.16; ASE 3.30", "calculation": "a look by learned potentials", "values": {"volume": 15.92}, "vCPU_hours": 0.57, "longest_run": "The learned potentials MACE-MPA-0, PET-MAD, PET-OMat and PET-OMATPES, relaxation in each (16 atoms): 45 s on 4 vCPUs (AMD EPYC)", "time_is_shared_with": ["PET-MAD", "PET-OMATPES", "MACE-MPA-0"]}, {"method": "PET-OMATPES (a learned potential that was trained on r²SCAN), at its own relaxed structure and not DFT's", "program": "UPET 0.3.1; MACE 0.3.16; ASE 3.30", "calculation": "a look by learned potentials", "values": {"volume": 15.74}, "vCPU_hours": 0.57, "longest_run": "The learned potentials MACE-MPA-0, PET-MAD, PET-OMat and PET-OMATPES, relaxation in each (16 atoms): 45 s on 4 vCPUs (AMD EPYC)", "time_is_shared_with": ["PET-MAD", "PET-OMat", "MACE-MPA-0"]}], "the local density approximation": [{"method": "LDA", "program": "our DFT code", "values": {"volume": 15.2, "a": 6.242}, "vCPU_hours": 0.086, "longest_run": "Our DFT code, LDA relaxation (4 atoms, 15×15×15 k-mesh, 4 steps): 17 s on 4 vCPUs (Intel Xeon)"}], "GGAs": [{"method": "AM05", "program": "VASP 6.6.1", "values": {"volume": 15.77, "a": 6.318}}, {"method": "BLYP", "program": "our DFT code", "values": {"volume": 16.53, "a": 6.419}, "vCPU_hours": 0.08, "longest_run": "Our DFT code, BLYP relaxation (4 atoms, 15×15×15 k-mesh, 4 steps): 17 s on 4 vCPUs (Intel Xeon)"}, {"method": "PBE", "program": "VASP 6.6.1", "values": {"volume": 16.04, "a": 6.355}}, {"method": "PBE", "program": "our DFT code", "values": {"volume": 16.05, "a": 6.356}, "vCPU_hours": 0.076, "longest_run": "Our DFT code, PBE relaxation (4 atoms, 15×15×15 k-mesh, 2 steps): 14 s on 4 vCPUs (Intel Xeon)"}, {"method": "PBEsol", "program": "our DFT code", "values": {"volume": 15.77, "a": 6.319}, "vCPU_hours": 0.08, "longest_run": "Our DFT code, PBEsol relaxation (4 atoms, 15×15×15 k-mesh, 4 steps): 17 s on 4 vCPUs (Intel Xeon)"}, {"method": "PBEsol", "program": "VASP 6.6.1", "values": {"volume": 15.79, "a": 6.321}}, {"method": "revPBE", "program": "our DFT code", "values": {"volume": 16.44, "a": 6.407}, "vCPU_hours": 0.079, "longest_run": "Our DFT code, revPBE relaxation (4 atoms, 15×15×15 k-mesh, 4 steps): 19 s on 4 vCPUs (Intel Xeon)"}, {"method": "RPBE", "program": "our DFT code", "values": {"volume": 16.5, "a": 6.414}, "vCPU_hours": 0.083, "longest_run": "Our DFT code, RPBE relaxation (4 atoms, 15×15×15 k-mesh, 4 steps): 20 s on 4 vCPUs (Intel Xeon)"}], "GGAs with dispersion forces": [{"method": "BEEF-vdW", "program": "VASP 6.6.1", "values": {"volume": 15.85, "a": 6.33}}, {"method": "optB86b-vdW", "program": "VASP 6.6.1", "values": {"volume": 15.97, "a": 6.345}}, {"method": "optB88-vdW", "program": "VASP 6.6.1", "values": {"volume": 16.04, "a": 6.355}}, {"method": "PBE+D3", "program": "our DFT code", "values": {"volume": 15.13, "a": 6.233}, "vCPU_hours": 0.086, "longest_run": "Our DFT code, PBE+D3 relaxation (4 atoms, 15×15×15 k-mesh, 4 steps): 16 s on 4 vCPUs (Intel Xeon)"}, {"method": "rev-vdW-DF2", "program": "VASP 6.6.1", "values": {"volume": 15.95, "a": 6.343}}, {"method": "revPBE+D3", "program": "our DFT code", "values": {"volume": 14.69, "a": 6.171}, "vCPU_hours": 0.082, "longest_run": "Our DFT code, revPBE+D3 relaxation (4 atoms, 15×15×15 k-mesh, 5 steps): 19 s on 4 vCPUs (Intel Xeon)"}, {"method": "rVV10", "program": "VASP 6.6.1", "values": {"volume": 15.96, "a": 6.344}}, {"method": "vdW-DF-cx", "program": "VASP 6.6.1", "values": {"volume": 16.1, "a": 6.363}}, {"method": "vdW-DF2", "program": "VASP 6.6.1", "values": {"volume": 16.36, "a": 6.398}}, {"method": "vdW-DF3-opt2", "program": "VASP 6.6.1", "values": {"volume": 15.85, "a": 6.33}}], "meta-GGAs": [{"method": "LAK", "program": "VASP 6.6.1", "values": {"volume": 15.79, "a": 6.322}}, {"method": "MS2", "program": "VASP 6.6.1", "values": {"volume": 15.73, "a": 6.314}}, {"method": "r²SCAN", "program": "our DFT code", "values": {"volume": 15.95, "a": 6.343}, "vCPU_hours": 0.034, "longest_run": "Our DFT code, r²SCAN single point (4 atoms, 5×5×5 k-mesh, spin-polarised): 5 s on 4 vCPUs (AMD EPYC)"}, {"method": "r²SCAN", "program": "VASP 6.6.1", "values": {"volume": 15.93, "a": 6.341}}, {"method": "r²SCAN", "program": "ABINIT 10.8.3", "values": {"volume": 15.96, "a": 6.344}}, {"method": "r²SCAN+D3", "program": "our DFT code", "values": {"volume": 15.54, "a": 6.288}, "vCPU_hours": 0.09, "longest_run": "Our DFT code, r²SCAN+D3 relaxation (4 atoms, 15×15×15 k-mesh, 4 steps): 14 s on 4 vCPUs (Intel Xeon)"}, {"method": "r²SCAN+D4", "program": "our DFT code", "values": {"volume": 15.8, "a": 6.323}, "vCPU_hours": 0.093, "longest_run": "Our DFT code, r²SCAN+D4 relaxation (4 atoms, 15×15×15 k-mesh, 4 steps): 18 s on 4 vCPUs (Intel Xeon)"}, {"method": "r²SCAN+rVV10", "program": "our DFT code", "values": {"volume": 15.89, "a": 6.335}, "vCPU_hours": 0.11, "longest_run": "Our DFT code, r²SCAN+rVV10 single point with band energies (4 atoms, 9×9×9 k-mesh, bands at 378 k-points): 18 s on 4 vCPUs (Intel Xeon)"}, {"method": "SCAN", "program": "VASP 6.6.1", "values": {"volume": 15.91, "a": 6.338}}], "hybrid functionals": [{"method": "B3LYP", "program": "our DFT code", "values": {"volume": 16.13, "a": 6.366}, "vCPU_hours": 0.16, "longest_run": "Our DFT code, B3LYP relaxation (4 atoms, 7×7×7 k-mesh, 4 steps): 27 s on 16 vCPUs (AMD EPYC)"}, {"method": "HSE06", "program": "our DFT code", "values": {"volume": 15.87, "a": 6.332}, "vCPU_hours": 0.13, "longest_run": "Our DFT code, HSE06 relaxation (4 atoms, 7×7×7 k-mesh, 3 steps): 18 s on 16 vCPUs (AMD EPYC)"}, {"method": "HSE06", "program": "VASP 6.6.1", "values": {"volume": 15.84, "a": 6.328}}, {"method": "HSE06+D3", "program": "our DFT code", "values": {"volume": 14.8, "a": 6.187}, "vCPU_hours": 0.24, "longest_run": "Our DFT code, HSE06+D3 relaxation (4 atoms, 7×7×7 k-mesh, 5 steps): 35 s on 16 vCPUs (AMD EPYC)"}, {"method": "HSEsol", "program": "our DFT code", "values": {"volume": 15.69, "a": 6.309}, "vCPU_hours": 0.19, "longest_run": "Our DFT code, HSEsol relaxation (4 atoms, 7×7×7 k-mesh, 4 steps): 34 s on 16 vCPUs (Intel Xeon)"}, {"method": "PBE0", "program": "our DFT code", "values": {"volume": 15.82, "a": 6.326}, "vCPU_hours": 0.32, "longest_run": "Our DFT code, PBE0 relaxation (4 atoms, 7×7×7 k-mesh, 4 steps): 61 s on 16 vCPUs (Intel Xeon)"}, {"method": "r²SCAN0", "program": "our DFT code", "values": {"volume": 15.82, "a": 6.325}, "vCPU_hours": 0.24, "longest_run": "Our DFT code, r²SCAN0 relaxation (4 atoms, 7×7×7 k-mesh, 4 steps): 43 s on 16 vCPUs (Intel Xeon)"}, {"method": "r²SCANh", "program": "our DFT code", "values": {"volume": 15.87, "a": 6.332}, "vCPU_hours": 0.2, "longest_run": "Our DFT code, r²SCANh relaxation (4 atoms, 7×7×7 k-mesh, 3 steps): 36 s on 16 vCPUs (Intel Xeon)"}]}, "without_a_value": [{"methods": ["revTPSS in VASP"], "why": "Our set-up doesn't run it."}, {"methods": ["r²SCAN-L in VASP"], "why": "Our set-up doesn't run it."}, {"methods": ["OFR2 in VASP"], "why": "Our set-up doesn't run it."}]}